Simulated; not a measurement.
{"formula": "ZnBe2Se3", "space_group": "Cc", "property": "quasiparticle band gap", "method": {"name": "G₀W₀ from r²SCAN, without phonons or spin–orbit coupling, but for the values that name the coupling", "program": "dft", "known_error": "In our tests on 44 semiconductors without heavy atoms, none an oxide, G₀W₀ from r²SCAN missed the measured band gap by 0.15 eV on average, and was more often too wide."}, "notes": ["For the gap with spin–orbit coupling, each band edge is moved as the coupling moves it in r²SCAN.", "Excitons absorb light below this gap: by some tens of meV in a covalent semiconductor, by up to several tenths of an eV in an oxide, and by 1 to 4 eV where molecular ions or separate groups, such as NO₂⁻ or VO₄³⁻, hold them.", "The DFT code gives the quasiparticle levels, and our own scripts extrapolate them in plane waves and k-points and interpolate them onto a denser mesh of k-points.", "Coordinates of k are in the reciprocal axes of the conventional cell."], "structure": {"cell": {"a": 6.517, "b": 11.322, "c": 6.505, "beta": 109.1}, "sites": [["Zn", "4a", 0, 0.0863, 0], ["Be", "4a", -0.0002, 0.4167, 0.0014], ["Be", "4a", 0.002, 0.2543, 0.502], ["Se", "4a", 0.1047, 0.4183, 0.3682], ["Se", "4a", 0.1349, 0.2621, 0.8701], ["Se", "4a", 0.1394, 0.0951, 0.3934]], "relaxed_in": "r²SCAN", "starting_structure": "a calculated one from the Alexandria database"}, "values": {"band_gap_eV": 4.16, "gap_type": "indirect", "valence_top_at": "Γ", "conduction_bottom_at": "zone-boundary point k = (0, 1, 0)", "least_direct_gap_eV": 4.42, "least_direct_gap_at": "zone-boundary point k = (0, 1, 0)", "numerical_error_eV": 0.07, "quasiparticle_weight_at_valence_top": 0.8, "quasiparticle_weight_at_conduction_bottom": 0.82, "gap_between_the_same_states_in_r²SCAN_eV": 3.12, "gap_between_the_same_states_with_bare_exchange_eV": 9.2, "band_gap_with_spin_orbit_eV": 4.03, "least_direct_gap_with_spin_orbit_eV": 4.42}, "ground_state": {"method": "r²SCAN", "program": "dft", "energy_above_hull_meV_per_atom": 14, "band_gap_eV": 3.12, "magnetic_order": "none"}, "notes_on_the_results": {"notes": ["On 36 k-points, with the screening and the empty bands cut off at 100 eV, G₀W₀'s gap is an unconverged 3.82 eV. Extrapolating the mesh, from 12 and 36 points, changes that by +0.02 eV. Extrapolating the basis, by runs with harder PAW files and cutoffs of up to 260 eV on a coarser mesh, and by a remainder that is fitted to higher cutoffs in small cells, changes it by +0.32 eV. The numerical error is about ±0.07 eV, mostly from the basis."]}, "run_times": {"this_property": ["G₀W₀@r²SCAN quasiparticle energies with their ground state, 4 runs (12 atoms): from 18 s (4 k-points, 630 bands, 105 eV screening cutoff) to 32 s (4 k-points, 579 bands, 100 eV screening cutoff) on 4 vCPUs, summing to 1.8 min.", "G₀W₀@r²SCAN quasiparticle energies with their ground state, 2 runs (12 atoms): 41 s (36 k-points, 579 bands, 100 eV screening cutoff) and 41 s (4 k-points, 2,235 bands, 260 eV screening cutoff) on 16 vCPUs (Intel Xeon).", "r²SCAN single point with band energies (12 atoms, 36 k-points, bands at 13 k-points): 8 s on 4 vCPUs (AMD EPYC 9R45).", "r²SCAN+SOC single point with band energies (12 atoms, 36 k-points, with a search for the band edges over many further k-points): 38 s on 16 vCPUs (AMD EPYC).", "Together these used 40 vCPU-minutes."]}}